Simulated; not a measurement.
{"formula": "CuNi(SO4)2", "space_group": "P2_1/c", "property": "band gap", "method": {"name": "HSE06, without phonons or spin–orbit coupling", "program": "dft", "known_error": "In our tests on 44 magnetic insulators of 3d metals, HSE06 missed the measured gap, mostly an edge of absorption, by 0.7 eV on average, and was usually too wide."}, "notes": ["Excitations within a partly filled d shell can absorb light far below this gap.", "Coordinates of k are in the reciprocal axes of the conventional cell.", "The remaining notes are on the crystal's structure and ground state.", "r²SCAN+U can choose the wrong magnetic order, or give one to a crystal that really has none."], "values": {"band_gap_eV": 3.88, "gap_type": "indirect, but nearly direct", "valence_top_at": "zone-boundary point k = (0.5, 0.5, −0.5)", "conduction_bottom_at": "zone-boundary point k = (0, 0.5, 0.5)", "least_direct_gap_eV": 3.89, "least_direct_gap_at": "zone-boundary point k = (0.5, 0.5, −0.5)", "sizes_of_the_largest_moments_within_atomic_spheres_μB": {"Ni": 1.75, "Cu": 0.79}}, "structure": {"cell": {"a": 4.83, "b": 8.42, "c": 7.864, "beta": 122.19}, "sites": [["Cu", "2a", 0, 0, 0], ["Ni", "2d", 0.5, 0, 0.5], ["S", "4e", 0.19, 0.1821, 0.7264], ["O", "4e", 0.1233, 0.6378, 0.9514], ["O", "4e", 0.1892, 0.1379, 0.2443], ["O", "4e", 0.2421, 0.119, 0.9158], ["O", "4e", 0.4665, 0.1333, 0.7095]], "relaxed_in": "r²SCAN+U (U = 2.4 eV on Ni)", "starting_structure": "a guess, made by putting other elements into another crystal's structure, and relaxing or resizing it with learned potentials"}, "ground_state": {"method": "r²SCAN+U", "program": "dft", "energy_above_hull_meV_per_atom": 0, "band_gap_eV": 1.61, "magnetic_order": "antiferromagnetic"}, "run_times": {"this_property": ["HSE06 single point with band energies (24 atoms, 24 k-points, bands at 5 k-points, spin-polarised): 81 s on 16 vCPUs (AMD EPYC)."]}}